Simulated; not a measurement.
{"series": "Ions by the loss of PH3 from MMe3(PH3), in the gas", "what_changes": "the central atom, M", "about": "These values are gathered from the members' own records, and the series may have further members that aren't given here. A pair of members is compared in the methods that have both. The methods disagree on it if two put it in opposite orders, each by more than any stated margin, and it's otherwise too close to tell if one is within that margin. Signs are counted likewise. A percentage is null where the mean size is within the margin. Agreement between methods doesn't show that they're right.", "quantities": [{"quantity": "the threshold at 0 K of dissociative ionisation, in eV", "methods_and_checks": ["A threshold is the least energy that an electron has to bring for the parts at rest, with no barrier or resonance calculated, and a negative one means that the step gives out energy. Single points in PySCF, in a triple-zeta basis with diffuse functions (quadruple zeta for CCSD(T)), on ωB97X-D3(BJ) structures, with a shared spin–orbit shift and, unless the value is vertical, zero-point energy. A member may never have been made. Each ion has the lowest form that any start reached. Other isomers weren't searched for, and may lie lower. The check that follows covers only the members that are marked as within it. On 16 measured thresholds of dissociative ionisation (of halomethanes, three hydrides and three carbonyls), ωB97M-V is off by a mean of 0.25 eV (2.1%), which passes the limit of 3% that was set beforehand, as do its trends."], "members": [{"member": "e⁻ + BMe3(PH3) → BMe3⁺ + PH3 + 2 e⁻", "ωB97M-V": 9.77, "PBE0-D3(BJ)": 9.76, "r²SCAN-D4": 9.55, "B2GP-PLYP-D3(BJ)": 9.86, "CCSD(T)": 10.01}, {"member": "e⁻ + AlMe3(PH3) → AlMe3⁺ + PH3 + 2 e⁻", "ωB97M-V": 9.26, "PBE0-D3(BJ)": 9.22, "r²SCAN-D4": 9.11, "B2GP-PLYP-D3(BJ)": 9.29, "CCSD(T)": 9.38}, {"member": "e⁻ + GaMe3(PH3) → GaMe3⁺ + PH3 + 2 e⁻", "ωB97M-V": 8.83, "PBE0-D3(BJ)": 8.78, "r²SCAN-D4": 8.68, "B2GP-PLYP-D3(BJ)": 8.87, "CCSD(T)": 8.96}, {"member": "e⁻ + InMe3(PH3) → InMe3⁺ + PH3 + 2 e⁻", "ωB97M-V": 8.34, "PBE0-D3(BJ)": 8.23, "r²SCAN-D4": 8.1, "B2GP-PLYP-D3(BJ)": 8.31, "CCSD(T)": 8.39}], "agreement": {"margin": 0.05, "all methods": {"on_each_member's_sign": {"agree": 4, "disagree": 0}, "on_each_pair's_order": {"agree": 6, "disagree": 0}}, "PBE0-D3(BJ) against ωB97M-V": {"on_each_member's_sign": {"agree": 4, "disagree": 0}, "on_each_pair's_order": {"agree": 6, "disagree": 0}, "mean_difference": -0.0525, "mean_absolute_difference_as_percent_of_the_mean_size": 0.6, "mean_absolute_difference_in_changes_between_members_as_percent_of_their_mean_size": 6.6}, "r²SCAN-D4 against ωB97M-V": {"on_each_member's_sign": {"agree": 4, "disagree": 0}, "on_each_pair's_order": {"agree": 6, "disagree": 0}, "mean_difference": -0.19, "mean_absolute_difference_as_percent_of_the_mean_size": 2.1, "mean_absolute_difference_in_changes_between_members_as_percent_of_their_mean_size": 7.2}, "B2GP-PLYP-D3(BJ) against ωB97M-V": {"on_each_member's_sign": {"agree": 4, "disagree": 0}, "on_each_pair's_order": {"agree": 6, "disagree": 0}, "mean_difference": 0.0325, "mean_absolute_difference_as_percent_of_the_mean_size": 0.5, "mean_absolute_difference_in_changes_between_members_as_percent_of_their_mean_size": 7.8}, "CCSD(T) against ωB97M-V": {"on_each_member's_sign": {"agree": 4, "disagree": 0}, "on_each_pair's_order": {"agree": 6, "disagree": 0}, "mean_difference": 0.135, "mean_absolute_difference_as_percent_of_the_mean_size": 1.5, "mean_absolute_difference_in_changes_between_members_as_percent_of_their_mean_size": 12.3}}}, {"quantity": "the threshold at 0 K of dissociative attachment, with the electron on what remains, in eV", "methods_and_checks": ["A threshold is the least energy that an electron has to bring for the parts at rest, with no barrier or resonance calculated, and a negative one means that the step gives out energy. Single points in PySCF, in a triple-zeta basis with diffuse functions (quadruple zeta for CCSD(T)), on ωB97X-D3(BJ) structures, with a shared spin–orbit shift and, unless the value is vertical, zero-point energy. A member may never have been made. Each ion has the lowest form that any start reached. Other isomers weren't searched for, and may lie lower. Thresholds of attachment aren't checked against measurements."], "members": [{"member": "e⁻ + AlMe3(PH3) → AlMe3⁻ + PH3", "ωB97M-V": 0.56, "PBE0-D3(BJ)": 0.47, "r²SCAN-D4": 0.39, "B2GP-PLYP-D3(BJ)": 0.56, "CCSD(T)": 0.44}, {"member": "e⁻ + GaMe3(PH3) → GaMe3⁻ + PH3", "ωB97M-V": 0.45, "PBE0-D3(BJ)": 0.46, "r²SCAN-D4": 0.37, "B2GP-PLYP-D3(BJ)": 0.53, "CCSD(T)": 0.41}, {"member": "e⁻ + InMe3(PH3) → InMe3⁻ + PH3", "ωB97M-V": 0.07, "PBE0-D3(BJ)": 0.09, "r²SCAN-D4": -0.02, "B2GP-PLYP-D3(BJ)": 0.16, "CCSD(T)": 0.02}], "agreement": {"margin": 0.05, "all methods": {"on_each_member's_sign": {"agree": 2, "disagree": 0, "too_close_to_tell": 1}, "on_each_pair's_order": {"agree": 2, "disagree": 0, "too_close_to_tell": 1}}, "PBE0-D3(BJ) against ωB97M-V": {"on_each_member's_sign": {"agree": 3, "disagree": 0}, "on_each_pair's_order": {"agree": 2, "disagree": 0, "too_close_to_tell": 1}, "mean_difference": -0.02, "mean_absolute_difference_as_percent_of_the_mean_size": 11.1, "mean_absolute_difference_in_changes_between_members_as_percent_of_their_mean_size": 22.4}, "r²SCAN-D4 against ωB97M-V": {"on_each_member's_sign": {"agree": 2, "disagree": 0, "too_close_to_tell": 1}, "on_each_pair's_order": {"agree": 2, "disagree": 0, "too_close_to_tell": 1}, "mean_difference": -0.113, "mean_absolute_difference_as_percent_of_the_mean_size": 31.5, "mean_absolute_difference_in_changes_between_members_as_percent_of_their_mean_size": 18.4}, "B2GP-PLYP-D3(BJ) against ωB97M-V": {"on_each_member's_sign": {"agree": 3, "disagree": 0}, "on_each_pair's_order": {"agree": 2, "disagree": 0, "too_close_to_tell": 1}, "mean_difference": 0.0567, "mean_absolute_difference_as_percent_of_the_mean_size": 15.7, "mean_absolute_difference_in_changes_between_members_as_percent_of_their_mean_size": 18.4}, "CCSD(T) against ωB97M-V": {"on_each_member's_sign": {"agree": 2, "disagree": 0, "too_close_to_tell": 1}, "on_each_pair's_order": {"agree": 2, "disagree": 0, "too_close_to_tell": 1}, "mean_difference": -0.07, "mean_absolute_difference_as_percent_of_the_mean_size": 19.4, "mean_absolute_difference_in_changes_between_members_as_percent_of_their_mean_size": 16.3}}}]}